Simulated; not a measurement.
{"material": "amorphous SiO₂/largely crystalline HfO₂ with an oxide layer of 75% Zr and 25% Ta", "family": "dipole layers between amorphous silica and largely crystalline hafnia", "design": {"dopant": "Zr", "codopant": "Ta", "share": 25}, "added_cations_1e14_per_cm2": {"Ta": 1.81, "Zr": 5.44}, "method": "Learned potentials made this structure. NEP89 quenched the two films, and PET-MAD relaxed them, and then, with every mass set to 25 u, melted the middle of the stack at 5000 K, held it at 3200 K for 4.5 ps, cooled it to 1400 K in 9 ps and then to 100 K, and relaxed it. r²SCAN at 500 eV (PAW, Γ point, dipole correction) then relaxed it for up to 12 steps, towards 0.12 eV/Å. Atoms tagged 0 stayed where the potentials put them, and those tagged 2 moved as one body. The undoped stacks' and crystalline oxides' values were calculated beforehand in the DFT code, with the same PAW files. A threshold shift is the vacuum step of a blank, which is the same stack with a layer of HfO₂, less this stack's.", "check_against_measurements": "This method missed its check: for six elements, differences between mean shifts were 0.32 V off, where 0.25 was allowed and predicting no change gives 0.44. That supports a large change's direction, and not its size. The other quantities are unchecked. No measured shift was compared for Zr.", "limits": "There is no silicon channel, gate metal or fixed charge, and the layer was put at the interface by hand. The potentials have no explicit long-range electrostatics. PET-MAD's energies favour large dipoles more than r²SCAN's do, so it probably exaggerates differences between layers. The slab's free faces can set its gap. The melt's height is fixed by an assumed volume for each oxide, which the added thickness mostly repeats.", "note": "This is one small glass. Its step scatters from glass to glass by 0.6 to 1.2 V, depending on the layer, so only the mean of many is a prediction. A state's shares are as the DFT code divides it among the atoms, and another division would give other shares.", "zero_of_the_shifts": "The blank only adds HfO₂ to HfO₂, which should shift nothing, yet its vacuum step lies 0.26 ± 0.05 V from that of the stack with no layer, for an unknown cause. So the zero of these shifts is unsure by about that much, and those from the blank were mostly more negative than the measured ones. This layer's mean shift is negative from the blank and positive from the stack with no layer, so the calculation doesn't show which way it moves a threshold.", "threshold_shift_of_all_cells_V": {"mean": -0.126, "standard_error": 0.059, "cells": 127, "mean_from_the_stack_with_no_layer": 0.139}, "r2SCAN": {"vacuum_step_hafnia_less_silica_eV": -0.944, "slab_gap_eV": 3.122, "highest_filled_state_shares": {"O": 0.95, "Si": 0.0, "Hf": 0.05, "Ta": 0.0, "Zr": 0.0}, "lowest_empty_state_shares": {"O": 0.38, "Si": 0.0, "Hf": 0.14, "Ta": 0.43, "Zr": 0.04}, "threshold_shift_V": -0.962, "largest_force_left_eV_per_angstrom": 0.108, "dopants": {"Ta": {"effective_coordination_number": 5.96, "oxygen_bond_angstrom": 2.012, "share_of_its_oxygens_on_Si": 0.23, "share_of_its_oxygens_on_Hf": 0.77}, "Zr": {"effective_coordination_number": 5.06, "oxygen_bond_angstrom": 2.073, "share_of_its_oxygens_on_Si": 0.36, "share_of_its_oxygens_on_Hf": 0.64}}, "Si_O_Si_bridges": 42, "oxygens_on_one_Si": 12, "O_O_bonds": 0}, "structure_from_the_learned_potentials": {"cell_angstrom": [10.5, 10.5, 29.0], "elements": "O O O O O Si O Si O O O O Si O Si O Si O Si O O O O Si O Si Si Si O Si O O O Si O Si Si O Si Si O O Si O O Si O Si O O O O O O O Si Si O O O O Si O O O O O O Si O O Si O Hf O O O O Hf Hf O O Hf O O Hf O O Hf O Hf O O O O O Hf O Hf O O O O O O O Hf O O O Hf Hf Hf O O Hf O Hf Hf O O O Hf Hf Hf O O O O O O Hf Hf Hf O O Hf O O O O O O Hf O O O O O O O Ta O Ta Zr O Zr Zr O O Zr Zr O O O Zr O O O", "tags": "0001011101010110011000000001011011100000001011011100110001011111101111011222212112112211212122221211222212212112211212122211112221121112111112121111111111111111111111111", "positions_angstrom": [[1.98, 3.914, 7.867], [7.871, 2.614, 7.985], [5.545, 5.747, 6.489], [5.366, 7.963, 10.299], [4.013, 0.08, 5.909], [2.878, 2.085, 11.201], [3.561, 5.998, 9.744], [0.762, 4.139, 11.787], [9.98, 6.447, 5.107], [6.449, 0.82, 11.921], [4.756, 4.007, 8.257], [7.382, 3.632, 12.885], [0.583, 4.335, 8.597], [6.975, 9.937, 9.648], [3.834, 7.452, 10.461], [0.914, 9.46, 8.847], [7.845, 2.907, 6.37], [1.585, 2.727, 11.893], [2.335, 10.103, 9.348], [8.814, 4.104, 5.849], [8.344, 1.584, 5.535], [6.611, 7.559, 8.166], [1.002, 4.284, 5.453], [5.262, 9.753, 6.525], [1.362, 9.98, 6.333], [8.335, 0.04, 6.057], [10.143, 5.045, 5.948], [8.743, 2.974, 13.394], [5.351, 8.254, 5.902], [8.787, 8.34, 12.256], [6.355, 6.188, 13.156], [2.798, 0.661, 8.161], [3.609, 7.343, 12.057], [7.621, 0.297, 10.858], [7.01, 10.483, 15.88], [9.176, 7.733, 5.746], [5.084, 4.227, 6.687], [10.095, 8.07, 7.042], [2.203, 3.553, 6.279], [0.196, 9.522, 7.398], [6.27, 3.27, 6.119], [4.989, 9.603, 8.112], [5.14, 0.738, 12.871], [9.394, 0.018, 7.312], [8.428, 1.578, 10.312], [4.353, 4.532, 9.731], [2.123, 1.965, 5.974], [3.784, 8.462, 13.228], [8.716, 1.326, 13.616], [5.614, 4.8, 10.669], [6.756, 10.362, 6.396], [8.835, 9.25, 5.128], [4.556, 9.763, 12.633], [8.236, 7.047, 11.516], [10.26, 2.956, 8.77], [2.582, 0.539, 6.561], [6.294, 7.138, 6.619], [3.007, 8.698, 9.818], [7.734, 7.048, 5.938], [2.832, 5.911, 16.487], [8.311, 4.22, 10.073], [0.772, 8.446, 13.879], [10.357, 8.066, 12.613], [4.638, 7.999, 14.5], [2.464, 0.639, 10.603], [10.331, 5.324, 7.55], [3.538, 3.226, 10.298], [0.796, 4.741, 10.234], [8.71, 2.86, 9.335], [1.295, 2.926, 15.276], [3.7, 4.014, 5.871], [6.022, 8.776, 9.078], [7.009, 1.213, 18.229], [1.865, 7.326, 22.365], [5.362, 0.643, 23.893], [0.114, 0.956, 22.066], [5.361, 3.45, 23.831], [5.583, 3.395, 18.143], [8.865, 2.076, 22.36], [7.89, 4.796, 16.006], [0.02, 9.726, 14.558], [1.862, 0.643, 23.888], [2.12, 10.096, 17.408], [9.175, 7.335, 20.102], [5.366, 8.703, 23.839], [5.366, 7.327, 22.369], [7.541, 4.97, 19.667], [3.051, 4.277, 18.546], [3.615, 9.992, 23.464], [4.855, 6.057, 18.253], [0.116, 9.994, 23.462], [6.111, 5.881, 16.034], [3.614, 0.957, 22.073], [8.865, 5.891, 23.89], [5.36, 5.889, 23.892], [7.118, 8.735, 21.887], [2.748, 6.281, 18.426], [0.114, 6.209, 22.07], [0.228, 1.388, 19.637], [1.534, 9.935, 19.745], [1.863, 5.89, 23.886], [3.614, 6.21, 22.07], [1.861, 3.45, 23.825], [7.114, 6.211, 22.077], [9.538, 10.017, 19.26], [3.608, 3.48, 21.875], [0.112, 4.739, 23.455], [5.152, 7.71, 20.229], [0.114, 8.73, 21.884], [8.465, 3.615, 17.61], [4.627, 4.584, 16.665], [3.61, 4.74, 23.456], [5.363, 2.076, 22.363], [8.826, 8.838, 16.338], [3.543, 4.093, 14.89], [7.116, 9.993, 23.468], [8.544, 6.46, 15.079], [1.863, 2.075, 22.357], [6.499, 6.789, 19.063], [1.868, 8.701, 23.834], [8.863, 3.452, 23.829], [0.109, 3.481, 21.872], [3.706, 2.454, 19.121], [7.057, 2.942, 19.568], [10.302, 2.785, 16.693], [8.853, 2.128, 20.186], [7.112, 3.484, 21.877], [7.114, 0.961, 22.079], [8.866, 8.702, 23.842], [0.93, 1.212, 17.72], [3.694, 0.363, 18.662], [7.112, 4.741, 23.461], [8.03, 10.002, 17.839], [3.574, 9.135, 19.868], [0.152, 3.35, 18.68], [8.869, 0.644, 23.89], [9.954, 7.136, 16.498], [2.014, 2.066, 20.222], [6.337, 3.434, 15.701], [9.05, 3.448, 14.939], [2.019, 7.508, 20.185], [3.623, 8.734, 21.883], [8.421, 6.215, 17.63], [8.866, 7.329, 22.37], [5.157, 1.21, 14.448], [2.613, 0.266, 15.651], [0.035, 4.989, 16.368], [5.322, 2.158, 20.275], [8.696, 9.77, 11.494], [3.857, 1.765, 12.513], [3.976, 2.304, 16.722], [0.216, 8.358, 19.575], [9.265, 1.035, 16.342], [8.749, 10.384, 14.882], [3.128, 2.017, 14.845], [1.352, 5.094, 12.968], [5.972, 1.709, 16.486], [7.3, 5.183, 11.555], [0.833, 7.189, 14.953], [2.261, 8.898, 13.554], [1.662, 5.03, 14.964], [9.488, 5.025, 18.935], [0.507, 6.445, 18.505], [3.219, 8.346, 18.075], [9.819, 3.621, 12.352], [6.557, 7.321, 14.575], [7.96, 8.805, 13.685], [0.581, 8.678, 17.617], [6.858, 8.557, 18.316]]}, "structure_after_r2SCAN": {"cell_angstrom": [10.5, 10.5, 29.0], "elements": "O O O O O Si O Si O O O O Si O Si O Si O Si O O O O Si O Si Si Si O Si O O O Si O Si Si O Si Si O O Si O O Si O Si O O O O O O O Si Si O O O O Si O O O O O O Si O O Si O Hf O O O O Hf Hf O O Hf O O Hf O O Hf O Hf O O O O O Hf O Hf O O O O O O O Hf O O O Hf Hf Hf O O Hf O Hf Hf O O O Hf Hf Hf O O O O O O Hf Hf Hf O O Hf O O O O O O Hf O O O O O O O Ta O Ta Zr O Zr Zr O O Zr Zr O O O Zr O O O", "tags": "0001011101010110011000000001011011100000001011011100110001011111101111011222212112112211212122221211222212212112211212122211112221121112111112121111111111111111111111111", "positions_angstrom": [[1.98, 3.914, 7.867], [7.871, 2.614, 7.985], [5.545, 5.747, 6.489], [5.397, 7.985, 10.285], [4.013, 0.08, 5.909], [2.883, 2.106, 11.139], [3.568, 6.038, 9.673], [0.827, 4.174, 11.715], [9.98, 6.447, 5.107], [6.533, 0.834, 11.788], [4.756, 4.007, 8.257], [7.448, 3.735, 12.781], [0.583, 4.335, 8.597], [7.038, 9.947, 9.56], [3.867, 7.462, 10.43], [0.914, 9.46, 8.847], [7.845, 2.907, 6.37], [1.656, 2.765, 11.926], [2.327, 10.107, 9.347], [8.814, 4.104, 5.849], [8.344, 1.584, 5.535], [6.611, 7.559, 8.166], [1.002, 4.284, 5.453], [5.262, 9.753, 6.525], [1.362, 9.98, 6.333], [8.335, 0.04, 6.057], [10.143, 5.045, 5.948], [8.803, 3.022, 13.223], [5.351, 8.254, 5.902], [8.889, 8.363, 12.069], [6.429, 6.298, 13.08], [2.798, 0.661, 8.161], [3.698, 7.294, 12.028], [7.709, 0.312, 10.749], [7.138, 10.497, 15.63], [9.176, 7.733, 5.746], [5.084, 4.227, 6.687], [10.095, 8.07, 7.042], [2.203, 3.553, 6.279], [0.196, 9.522, 7.398], [6.27, 3.27, 6.119], [4.989, 9.603, 8.112], [5.225, 0.733, 12.716], [9.394, 0.018, 7.312], [8.481, 1.629, 10.278], [4.338, 4.566, 9.704], [2.123, 1.965, 5.974], [3.892, 8.489, 13.121], [8.758, 1.381, 13.393], [5.585, 4.838, 10.653], [6.756, 10.362, 6.396], [8.835, 9.25, 5.128], [4.66, 9.759, 12.456], [8.277, 7.105, 11.319], [10.26, 2.956, 8.77], [2.582, 0.539, 6.561], [6.294, 7.138, 6.619], [3.023, 8.723, 9.838], [7.734, 7.048, 5.938], [2.986, 6.033, 16.226], [8.305, 4.288, 9.998], [0.879, 8.493, 13.639], [10.463, 8.059, 12.388], [4.748, 8.106, 14.415], [2.407, 0.671, 10.578], [10.331, 5.324, 7.55], [3.504, 3.272, 10.252], [0.854, 4.768, 10.18], [8.715, 2.907, 9.312], [1.431, 2.994, 15.08], [3.7, 4.014, 5.871], [6.045, 8.79, 9.06], [7.154, 1.257, 17.949], [2.049, 7.39, 22.058], [5.547, 0.707, 23.586], [0.299, 1.02, 21.759], [5.546, 3.514, 23.524], [5.742, 3.447, 17.877], [9.05, 2.14, 22.053], [8.02, 4.848, 15.789], [0.118, 9.789, 14.268], [2.047, 0.707, 23.581], [2.27, 10.134, 17.143], [9.341, 7.389, 19.831], [5.55, 8.767, 23.532], [5.55, 7.391, 22.062], [7.694, 5.027, 19.39], [3.201, 4.287, 18.138], [3.8, 10.055, 23.157], [4.959, 6.071, 18.071], [0.301, 10.057, 23.155], [6.275, 5.978, 15.944], [3.798, 1.021, 21.766], [9.049, 5.954, 23.583], [5.544, 5.953, 23.586], [7.303, 8.799, 21.581], [2.902, 6.332, 18.168], [0.299, 6.273, 21.764], [0.409, 1.438, 19.364], [1.711, 9.992, 19.446], [2.047, 5.953, 23.579], [3.798, 6.274, 21.763], [2.045, 3.514, 23.518], [7.298, 6.275, 21.77], [9.694, 10.061, 19.002], [3.792, 3.543, 21.568], [0.296, 4.803, 23.148], [5.355, 7.793, 19.922], [0.298, 8.794, 21.578], [8.615, 3.667, 17.384], [4.748, 4.626, 16.439], [3.795, 4.804, 23.15], [5.548, 2.139, 22.057], [8.97, 8.886, 16.095], [3.667, 4.143, 14.68], [7.3, 10.057, 23.162], [8.674, 6.503, 14.855], [2.048, 2.139, 22.05], [6.665, 6.813, 18.739], [2.052, 8.765, 23.527], [9.048, 3.515, 23.522], [0.294, 3.545, 21.565], [3.884, 2.493, 18.822], [7.232, 2.99, 19.276], [10.441, 2.82, 16.461], [9.026, 2.181, 19.891], [7.297, 3.548, 21.571], [7.299, 1.024, 21.772], [9.05, 8.766, 23.535], [1.065, 1.245, 17.446], [3.857, 0.41, 18.36], [7.297, 4.804, 23.154], [8.182, 10.054, 17.603], [3.778, 9.186, 19.566], [0.32, 3.4, 18.421], [9.054, 0.708, 23.583], [10.093, 7.191, 16.268], [2.201, 2.123, 19.922], [6.465, 3.507, 15.45], [9.184, 3.477, 14.748], [2.2, 7.573, 19.896], [3.808, 8.797, 21.576], [8.584, 6.27, 17.394], [9.05, 7.393, 22.063], [5.273, 1.222, 14.269], [2.706, 0.33, 15.382], [0.169, 5.05, 16.149], [5.5, 2.194, 19.978], [8.828, 9.805, 11.327], [3.941, 1.758, 12.371], [4.13, 2.329, 16.476], [0.383, 8.417, 19.307], [9.383, 1.076, 16.11], [8.863, 10.433, 14.651], [3.23, 2.077, 14.616], [1.404, 5.185, 12.829], [6.116, 1.759, 16.22], [7.3, 5.282, 11.463], [0.953, 7.265, 14.734], [2.365, 8.968, 13.341], [1.798, 5.103, 14.794], [9.656, 5.074, 18.703], [0.662, 6.507, 18.254], [3.382, 8.386, 17.785], [9.87, 3.648, 12.177], [6.687, 7.442, 14.485], [8.076, 8.834, 13.488], [0.722, 8.736, 17.354], [7.009, 8.588, 17.991]]}, "run_times": ["melt and quench of 2 cells with the learned potential PET-MAD, 64 runs (169 atoms): 3,575 to 5,745 s each on 4 vCPUs (AMD EPYC).", "r²SCAN relaxation, 128 runs (169 atoms): 101 to 1,097 s each on 16 vCPUs (AMD EPYC, Intel Xeon).", "HSE06 single point, 4 runs (169 atoms): 649 to 826 s each on 16 vCPUs (AMD EPYC, Intel Xeon)."]}